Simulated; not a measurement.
{"series": "Ni(CH2CHCH2)(Cp)* → Ni(Cp)* + CH2CHCH2* (Cp is cyclopentadienyl, C5H5) on NiSi(111)", "what_changes": "the layer that covers the face", "about": "These values are gathered from the members' own records, and the series may have further members that aren't given here. A pair of members is compared in the methods that have both. The methods disagree on it if two put it in opposite orders, each by more than any stated margin, and it's otherwise too close to tell if one is within that margin. Signs are counted likewise. A percentage is null where the mean size is within the margin. Agreement between methods doesn't show that they're right.", "quantities": [{"quantity": "the top above the free molecule, in eV", "methods_and_checks": ["Plane-wave PAW DFT. rev-vdW-DF2 made the structures and vibrations, from starts that learned potentials proposed, and r²SCAN+rVV10, optB88-vdW and RPBE are single points on those structures. optB88-vdW is close kin to rev-vdW-DF2, so their agreement shows little. RPBE has no dispersion, so it binds large fragments too weakly, to the slab and to each other. A star marks what is adsorbed. Energies are electronic, with no zero-point energy unless they say so. PET-MAD ran with D3 dispersion. A covered cell keeps its whole layer, and no barrier to getting through that is counted. Against 15 barriers of small molecules on Ru, Rh, Ir and NiAl, derived from measurements (three are those of functionals that match molecular beams, one of them RPBE), the mean absolute error was 0.41 eV (46% of the mean size) in rev-vdW-DF2, 0.50 (55%) in r²SCAN+rVV10, 0.35 (39%) in optB88-vdW and 0.16 (18%) in RPBE. On average rev-vdW-DF2 put the 7 from the gas 0.56 eV (77%) too low, the 5 splittings on the surface 0.29 eV (31%) too low and the 3 recombinations 0.28 eV (22%) too high. In rev-vdW-DF2, 29 differences between them of over 0.2 eV (0.87 on average) were 58% off, and 86% had the right sign. So rev-vdW-DF2 missed our pass mark (0.2 eV and 25%, with differences under 50% off and 85% right in sign). RPBE met it. Trends between faces are barely tested. No measured case had a halogen, a precursor or a large ligand, or was on Mo or a silicide. That check is of clean faces. Among spectators only two values were checked, water's binding among O on Ru and CO's barrier to burning among O on Rh (with 0.44 of a layer, against the measured 0.5), and the mean absolute error was 0.18 eV (20% of the mean size) in rev-vdW-DF2, 0.33 (37%) in r²SCAN+rVV10, 0.18 (21%) in optB88-vdW and 0.27 (30%) in RPBE. These are too few for a pass."], "members": [{"rev-vdW-DF2": -1.44, "r²SCAN+rVV10": -1.66, "optB88-vdW": -1.56, "RPBE": -0.14}, {"note": "On the lowest proposed path DFT couldn't converge this step's saddle, so the barrier is only an estimate, which may be too high or too low. Its own record lists doubts.", "r²SCAN+rVV10": -1.57, "optB88-vdW": -1.61, "RPBE": 0.11}, {"note": "The reactants are still whole on both sides of this saddle, so it only changes how they're bound. Its own record lists doubts.", "rev-vdW-DF2": -1.68, "r²SCAN+rVV10": -1.77, "optB88-vdW": -2.0, "RPBE": -0.07}, {"note": "Its own record lists doubts. ", "r²SCAN+rVV10": -0.52, "optB88-vdW": -0.43, "RPBE": 1.08}, {"note": "Its own record lists doubts. ", "r²SCAN+rVV10": -0.42, "optB88-vdW": -0.6, "RPBE": 1.83}, {"note": "Its own record lists doubts.", "rev-vdW-DF2": -1.36, "r²SCAN+rVV10": -1.67, "optB88-vdW": -1.49, "RPBE": -0.05}, {"note": "The reactants are still whole on both sides of this saddle, so it only changes how they're bound. Its own record lists doubts. ", "rev-vdW-DF2": -0.7, "r²SCAN+rVV10": -0.77, "optB88-vdW": -0.89, "RPBE": 1.12}, {"note": "Its own record lists doubts. ", "rev-vdW-DF2": 0.28, "r²SCAN+rVV10": 0.04, "optB88-vdW": 0.06, "RPBE": 2.16}, {"note": "Its own record lists doubts. ", "rev-vdW-DF2": 0.23, "r²SCAN+rVV10": 0.25, "optB88-vdW": 0.02, "RPBE": 2.28}, {"note": "On the lowest proposed path DFT found no saddle, and its start relaxed straight to the products. Its own record lists doubts.", "r²SCAN+rVV10": -3.79, "optB88-vdW": -3.39, "RPBE": -1.54}]}]}